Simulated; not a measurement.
{"formula": "Cs3KSe4", "space_group": "Immm", "property": "Bader charges", "method": {"name": "r²SCAN+rVV10, with Bader's analysis of the density", "program": "our DFT code", "known_error": "In our tests on over 100 crystals, our DFT code's and VASP's mean charges of an element differed by 0.01 e in the median, and by about 0.3 e at most, in perchlorates, where our DFT code's match a calculation with all the electrons."}, "notes": ["A Bader charge is not an oxidation state: in a salt it's usually smaller, and in an alloy it also counts how the atoms share the space.", "Our own script averages the atoms' charges, and gives any maximum of the density on a bond between two like atoms of a non-metal or metalloid to those atoms."], "caution": "The crystal's structure or ground state is in some doubt; see the notes after the results.", "structure": {"cell": {"a": 5.246, "b": 6.433, "c": 19.702}, "sites": [["Cs", "2a", 0, 0, 0], ["Cs", "4j", 0.5, 0, 0.2962], ["K", "2c", 0.5, 0.5, 0], ["Se", "8l", 0, 0.3143, 0.3766]], "relaxed_in": "r²SCAN+rVV10", "starting_structure": "a calculated one from the Alexandria database"}, "values": {"mean_charges_e": {"Cs": 0.77, "K": 0.79, "Se": -0.78}, "mean_basin_volumes_Å3": {"Cs": 40.9, "K": 22.8, "Se": 42.2}}, "ground_state": {"method": "r²SCAN+rVV10", "program": "our DFT code", "energy_above_hull_meV_per_atom": 76, "magnetic_order": "none"}, "notes_on_the_results": {"notes": ["The basins leave out 5% of the cell, where the density is under 0.001 electrons per bohr³.", "The remaining notes are on the crystal's structure and ground state.", "At its size, the gap in r²SCAN+rVV10 is typically 20 to 40% too narrow, by our tests, and can be under half the real one."]}, "run_times": {"this_property": ["Our DFT code, r²SCAN+rVV10 single point with Bader charges (8 atoms, 144 k-points): 34 s on 4 vCPUs (Intel Xeon)."]}}